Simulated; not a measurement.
{"material": "amorphous SiO₂/largely crystalline HfO₂ with an oxide layer of 75% Ac and 25% Sr", "family": "dipole layers between amorphous silica and largely crystalline hafnia", "design": {"dopant": "Ac", "codopant": "Sr", "share": 25}, "added_cations_1e14_per_cm2": {"Ac": 5.44, "Sr": 1.81}, "method": "Learned potentials made this structure. NEP89 quenched the two films, and PET-MAD relaxed them, and then, with every mass set to 25 u, melted the middle of the stack at 5000 K, held it at 3200 K for 4.5 ps, cooled it to 1400 K in 9 ps and then to 100 K, and relaxed it. r²SCAN at 500 eV (PAW, Γ point, dipole correction) then relaxed it for up to 12 steps, towards 0.12 eV/Å. Atoms tagged 0 stayed where the potentials put them, and those tagged 2 moved as one body. The undoped stacks' and crystalline oxides' values were calculated beforehand in the DFT code, with the same PAW files. A threshold shift is the vacuum step of a blank, which is the same stack with a layer of HfO₂, less this stack's.", "check_against_measurements": "This method missed its check: for six elements, differences between mean shifts were 0.32 V off, where 0.25 was allowed and predicting no change gives 0.44. That supports a large change's direction, and not its size. The other quantities are unchecked. No measured shift was compared for Ac. Measured with Sr alone, in other stacks: the most negative of five caps of unknown dose (Kirsch et al., Applied Physics Letters, 2008), whose shifts were 0.25 to 0.6 V in size (Sivasubramani et al., VLSI Symposium 2007).", "limits": "There is no silicon channel, gate metal or fixed charge, and the layer was put at the interface by hand. The potentials have no explicit long-range electrostatics. PET-MAD's energies favour large dipoles more than r²SCAN's do, so it probably exaggerates differences between layers. The slab's free faces can set its gap. The melt's height is fixed by an assumed volume for each oxide, which the added thickness mostly repeats.", "note": "This is one small glass. Its step scatters from glass to glass by 0.6 to 1.2 V, depending on the layer, so only the mean of many is a prediction. A state's shares are as the DFT code divides it among the atoms, and another division would give other shares.", "zero_of_the_shifts": "The blank only adds HfO₂ to HfO₂, which should shift nothing, yet its vacuum step lies 0.26 ± 0.05 V from that of the stack with no layer, for an unknown cause. So the zero of these shifts is unsure by about that much, and those from the blank were mostly more negative than the measured ones.", "threshold_shift_of_all_cells_V": {"mean": -0.721, "standard_error": 0.079, "cells": 128, "mean_from_the_stack_with_no_layer": -0.456}, "r2SCAN": {"vacuum_step_hafnia_less_silica_eV": -1.856, "slab_gap_eV": 2.937, "highest_filled_state_shares": {"O": 0.93, "Si": 0.04, "Hf": 0.0, "Ac": 0.0, "Sr": 0.02}, "lowest_empty_state_shares": {"O": 0.4, "Si": 0.0, "Hf": 0.6, "Ac": 0.0, "Sr": 0.0}, "threshold_shift_V": 0.002, "largest_force_left_eV_per_angstrom": 0.572, "dopants": {"Ac": {"effective_coordination_number": 6.81, "oxygen_bond_angstrom": 2.608, "share_of_its_oxygens_on_Si": 0.43, "share_of_its_oxygens_on_Hf": 0.63}, "Sr": {"effective_coordination_number": 4.91, "oxygen_bond_angstrom": 2.51, "share_of_its_oxygens_on_Si": 0.82, "share_of_its_oxygens_on_Hf": 0.18}}, "Si_O_Si_bridges": 42, "oxygens_on_one_Si": 12, "O_O_bonds": 0}, "structure_from_the_learned_potentials": {"cell_angstrom": [10.5, 10.5, 29.0], "elements": "O O O O O O O O O O Si O O Si O Si O Si Si Si O O Si O Si Si O O O O O O O O O Si Si Si Si O O O O Si Si Si Si O O O O O O Si O Si Si Si O Si Si O O O Si O O O O O O O Hf O O Hf O O O Hf Hf O Hf O Hf Hf Hf Hf O Hf O O Hf O O O Hf Hf Hf O O O O O O O O O O O O Hf Hf O Hf Hf O O O Hf O O Hf O O O O O Hf O O O O O O Hf O O Hf O O O O Hf O O O Ac O Ac Sr O Ac O Sr O Ac O Ac O Ac O O", "tags": "0000001010011001100101110011100000010111111100110101001010111010101111111112112222111122112121221122222111122212112212111111212121221221221122221111111111111111111", "positions_angstrom": [[5.554, 1.892, 5.987], [6.562, 4.452, 5.479], [10.26, 9.547, 7.425], [0.335, 1.472, 8.544], [4.855, 10.169, 7.352], [3.696, 0.195, 5.011], [8.423, 5.829, 11.864], [0.95, 10.071, 5.098], [2.536, 0.28, 11.677], [6.982, 8.707, 7.453], [5.445, 3.518, 6.282], [3.608, 4.641, 10.618], [4.797, 1.471, 11.286], [2.313, 3.588, 5.915], [0.058, 5.784, 7.69], [3.488, 7.528, 9.43], [1.439, 4.931, 12.436], [0.138, 5.9, 6.076], [1.889, 1.726, 8.147], [5.56, 5.988, 13.868], [4.656, 7.613, 8.257], [2.199, 6.679, 8.958], [0.819, 4.049, 13.692], [7.925, 3.82, 9.478], [2.177, 0.62, 5.471], [10.296, 10.442, 8.753], [6.508, 2.273, 13.045], [6.487, 4.943, 14.699], [1.633, 8.626, 12.312], [8.821, 9.131, 5.394], [3.919, 3.954, 5.824], [5.776, 3.847, 7.872], [0.394, 7.495, 5.726], [2.238, 0.575, 7.08], [6.264, 9.827, 5.211], [7.633, 9.768, 10.252], [7.304, 8.705, 5.839], [3.227, 1.537, 10.94], [0.724, 5.973, 9.154], [0.858, 3.299, 17.189], [8.727, 10.446, 9.272], [6.006, 5.577, 9.771], [2.944, 8.986, 9.874], [2.118, 4.27, 11.112], [7.601, 5.665, 5.922], [6.919, 4.729, 8.676], [0.603, 8.344, 13.59], [4.062, 6.042, 14.487], [7.612, 5.646, 7.544], [4.191, 7.062, 10.83], [9.173, 5.46, 5.475], [9.815, 7.754, 12.774], [2.057, 3.175, 7.463], [10.387, 9.056, 5.882], [0.558, 9.828, 10.067], [5.102, 0.3, 5.868], [4.895, 5.593, 10.904], [5.566, 8.991, 8.218], [1.059, 4.55, 9.91], [1.862, 9.508, 10.957], [6.01, 0.956, 12.282], [7.103, 7.134, 5.385], [5.42, 5.221, 12.39], [1.957, 2.213, 5.049], [9.18, 7.093, 11.362], [1.336, 4.87, 5.565], [6.131, 9.492, 9.662], [8.213, 8.415, 10.969], [2.367, 2.74, 11.596], [10.295, 6.878, 10.16], [2.933, 1.556, 9.363], [7.338, 0.346, 11.47], [4.936, 3.179, 18.124], [3.272, 0.828, 15.353], [7.935, 9.87, 19.87], [1.408, 7.332, 22.456], [8.686, 2.666, 15.955], [0.01, 6.658, 17.493], [8.408, 5.966, 23.932], [10.158, 4.667, 23.561], [4.91, 2.083, 22.459], [4.91, 5.964, 23.928], [10.243, 6.432, 19.511], [8.585, 1.868, 20.439], [7.837, 1.418, 17.072], [9.966, 8.624, 16.623], [6.656, 9.916, 23.558], [6.661, 4.67, 23.559], [3.054, 6.965, 18.156], [6.806, 1.084, 19.964], [6.656, 8.443, 22.166], [1.479, 7.3, 20.27], [1.407, 2.081, 22.461], [10.404, 9.578, 14.45], [1.407, 8.772, 23.982], [8.406, 0.714, 23.936], [1.907, 8.645, 18.619], [9.816, 0.046, 19.899], [10.156, 9.918, 23.559], [3.159, 3.193, 22.175], [10.158, 3.193, 22.173], [8.405, 8.773, 23.978], [4.911, 3.523, 23.986], [3.647, 9.776, 18.674], [10.098, 8.71, 18.78], [4.788, 7.23, 20.311], [4.844, 4.587, 19.586], [4.904, 0.714, 23.931], [10.158, 8.443, 22.169], [3.158, 8.444, 22.169], [5.776, 1.864, 16.394], [8.407, 7.331, 22.454], [3.279, 5.897, 19.857], [1.346, 4.9, 19.466], [4.907, 7.332, 22.455], [3.159, 4.667, 23.561], [1.413, 2.12, 20.244], [1.409, 5.962, 23.93], [1.335, 9.419, 16.887], [7.212, 5.104, 19.793], [6.883, 5.92, 18.117], [8.527, 10.143, 16.407], [4.428, 0.271, 16.855], [6.181, 0.275, 18.24], [8.409, 3.524, 23.986], [10.415, 2.761, 13.382], [10.155, 5.914, 21.974], [0.064, 5.052, 14.721], [8.408, 2.081, 22.461], [4.878, 1.757, 20.337], [1.407, 3.521, 23.989], [3.15, 0.665, 21.975], [8.328, 6.822, 20.244], [3.158, 5.916, 21.975], [10.154, 0.665, 21.976], [3.007, 0.872, 19.872], [4.908, 8.772, 23.982], [6.655, 0.666, 21.975], [0.228, 3.225, 18.983], [1.408, 10.09, 19.958], [1.405, 0.713, 23.933], [6.66, 5.916, 21.972], [6.661, 3.194, 22.172], [3.156, 9.919, 23.56], [4.206, 4.187, 16.682], [6.1, 7.484, 13.703], [2.136, 3.494, 14.552], [6.118, 8.26, 18.529], [9.716, 1.298, 18.291], [2.158, 5.605, 16.105], [8.332, 3.493, 11.711], [8.606, 7.543, 15.633], [4.643, 3.062, 14.502], [3.469, 1.813, 18.122], [3.877, 8.667, 14.087], [5.592, 10.299, 13.319], [0.82, 1.508, 15.467], [6.94, 2.88, 18.669], [7.755, 9.064, 13.934], [9.167, 4.583, 19.232], [8.507, 5.144, 15.974], [5.108, 9.016, 16.334], [1.453, 7.551, 14.683]]}, "structure_after_r2SCAN": {"cell_angstrom": [10.5, 10.5, 29.0], "elements": "O O O O O O O O O O Si O O Si O Si O Si Si Si O O Si O Si Si O O O O O O O O O Si Si Si Si O O O O Si Si Si Si O O O O O O Si O Si Si Si O Si Si O O O Si O O O O O O O Hf O O Hf O O O Hf Hf O Hf O Hf Hf Hf Hf O Hf O O Hf O O O Hf Hf Hf O O O O O O O O O O O O Hf Hf O Hf Hf O O O Hf O O Hf O O O O O Hf O O O O O O Hf O O Hf O O O O Hf O O O Ac O Ac Sr O Ac O Sr O Ac O Ac O Ac O O", "tags": "0000001010011001100101110011100000010111111100110101001010111010101111111112112222111122112121221122222111122212112212111111212121221221221122221111111111111111111", "positions_angstrom": [[5.554, 1.892, 5.987], [6.562, 4.452, 5.479], [10.26, 9.547, 7.425], [0.335, 1.472, 8.544], [4.855, 10.169, 7.352], [3.696, 0.195, 5.011], [8.623, 5.786, 11.911], [0.95, 10.071, 5.098], [2.757, 0.296, 11.602], [6.982, 8.707, 7.453], [5.445, 3.518, 6.282], [3.784, 4.675, 10.302], [5.008, 1.54, 10.998], [2.313, 3.588, 5.915], [0.058, 5.784, 7.69], [3.46, 7.555, 9.373], [1.821, 5.129, 12.197], [0.138, 5.9, 6.076], [1.889, 1.726, 8.147], [5.603, 6.446, 13.686], [4.656, 7.613, 8.257], [2.2, 6.684, 8.892], [1.186, 4.281, 13.468], [7.958, 3.792, 9.391], [2.177, 0.62, 5.471], [10.296, 10.442, 8.753], [6.85, 2.608, 12.534], [6.548, 5.433, 14.532], [1.695, 8.702, 12.252], [8.821, 9.131, 5.394], [3.919, 3.954, 5.824], [5.776, 3.847, 7.872], [0.394, 7.495, 5.726], [2.238, 0.575, 7.08], [6.264, 9.827, 5.211], [7.658, 9.687, 10.179], [7.304, 8.705, 5.839], [3.42, 1.563, 10.827], [0.754, 5.955, 9.134], [1.224, 3.711, 16.916], [8.729, 10.451, 9.228], [6.145, 5.684, 9.772], [2.922, 9.027, 9.753], [2.34, 4.303, 10.909], [7.601, 5.665, 5.922], [6.919, 4.729, 8.676], [0.53, 8.606, 13.42], [4.151, 6.73, 14.35], [7.612, 5.646, 7.544], [4.159, 7.118, 10.769], [9.173, 5.46, 5.475], [9.746, 7.988, 12.649], [2.057, 3.175, 7.463], [10.387, 9.056, 5.882], [0.578, 9.911, 10.097], [5.102, 0.3, 5.868], [4.948, 5.693, 10.812], [5.566, 8.991, 8.218], [1.142, 4.498, 9.814], [1.934, 9.583, 10.895], [6.236, 1.214, 12.041], [7.103, 7.134, 5.385], [5.299, 5.416, 12.363], [1.957, 2.213, 5.049], [9.205, 7.112, 11.323], [1.336, 4.87, 5.565], [6.118, 9.513, 9.649], [8.206, 8.258, 10.677], [2.662, 2.816, 11.5], [10.375, 6.846, 10.17], [2.974, 1.532, 9.299], [7.442, 0.223, 11.449], [5.39, 3.611, 17.758], [3.642, 1.082, 15.141], [8.454, 10.309, 19.539], [1.908, 7.762, 22.088], [9.063, 3.017, 15.563], [0.339, 6.958, 17.191], [8.908, 6.396, 23.564], [10.658, 5.097, 23.193], [5.41, 2.513, 22.091], [5.41, 6.393, 23.56], [10.708, 6.838, 19.193], [9.108, 2.301, 20.082], [8.308, 1.846, 16.807], [10.407, 8.864, 16.273], [7.156, 10.346, 23.19], [7.161, 5.1, 23.191], [3.462, 7.4, 17.787], [7.292, 1.528, 19.615], [7.156, 8.873, 21.798], [1.973, 7.731, 19.936], [1.907, 2.511, 22.092], [10.466, 9.971, 14.129], [1.907, 9.202, 23.613], [8.906, 1.144, 23.567], [2.371, 9.08, 18.262], [10.334, 0.456, 19.529], [10.656, 10.347, 23.191], [3.659, 3.623, 21.806], [10.658, 3.623, 21.805], [8.905, 9.203, 23.61], [5.411, 3.953, 23.617], [4.093, 10.214, 18.276], [10.6, 9.073, 18.466], [5.325, 7.662, 19.929], [5.302, 4.976, 19.27], [5.404, 1.144, 23.563], [10.658, 8.873, 21.801], [3.658, 8.874, 21.801], [6.208, 2.298, 16.109], [8.907, 7.761, 22.086], [3.827, 6.394, 19.473], [1.822, 5.326, 19.111], [5.407, 7.762, 22.086], [3.659, 5.097, 23.193], [1.905, 2.538, 19.919], [1.909, 6.392, 23.561], [1.724, 9.859, 16.563], [7.658, 5.463, 19.464], [7.321, 6.167, 17.762], [8.986, 10.563, 16.257], [4.936, 0.658, 16.55], [6.652, 0.682, 17.949], [8.909, 3.954, 23.617], [10.814, 2.984, 13.118], [10.655, 6.344, 21.605], [0.408, 5.306, 14.428], [8.908, 2.51, 22.093], [5.367, 2.17, 19.998], [1.907, 3.951, 23.62], [3.65, 1.095, 21.606], [8.764, 7.263, 19.859], [3.658, 6.346, 21.606], [10.654, 1.095, 21.608], [3.495, 1.289, 19.504], [5.407, 9.201, 23.614], [7.155, 1.095, 21.606], [0.677, 3.668, 18.73], [1.896, 10.519, 19.615], [1.905, 1.143, 23.565], [7.16, 6.345, 21.603], [7.161, 3.624, 21.804], [3.656, 10.348, 23.191], [4.55, 4.566, 16.37], [6.214, 7.874, 13.265], [2.498, 3.767, 14.339], [7.041, 8.661, 18.032], [10.224, 1.733, 17.945], [2.425, 5.853, 15.95], [8.857, 3.5, 11.464], [8.609, 7.996, 15.795], [4.984, 3.342, 14.158], [3.936, 2.252, 17.794], [4.004, 9.186, 13.842], [5.667, 10.919, 13.334], [1.137, 1.778, 15.305], [7.423, 3.302, 18.374], [7.699, 9.54, 14.092], [9.62, 4.98, 19.017], [8.763, 5.523, 15.512], [5.832, 9.532, 15.887], [1.115, 7.882, 14.732]]}, "run_times": ["melt and quench of 2 cells with the learned potential PET-MAD, 64 runs (163 atoms): 2,123 to 6,211 s each on 4 vCPUs (AMD EPYC, Intel Xeon).", "r²SCAN relaxation, 128 runs (163 atoms): 343 to 2,501 s each on 16 vCPUs (AMD EPYC, Intel Xeon).", "HSE06 single point, 4 runs (163 atoms): 776 to 2,224 s each on 16 vCPUs (AMD EPYC, Intel Xeon)."]}